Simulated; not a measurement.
{"formula": "Sc4RuCu2Al", "space_group": "R-3m", "property": "orbital make-up of the electronic states", "method": {"name": "r²SCAN, with Löwdin's projections of the states", "program": "our DFT code", "known_error": "In our tests on 61 crystals, our DFT code and VASP agreed within 0.05 eV on a centre and 1 point on a share nine times in ten, but another choice of orbitals often changes a share by 10 to 60% of itself, and typically moves a centre by 0.1 eV, or by 0.3 for an early metal's d and 0.7 for a metal's p."}, "notes": ["Our DFT code projects the states on free atoms' orbitals, made orthogonal by Löwdin's method, and our own script averages over energy, so counts and shares are approximate.", "A shell's centre is the mean energy of the middle 80% of its filled states, over all its element's atoms, and its marks are the means around their 10% and 90% points. Its count includes its share of the bonds, so a formally empty shell has one too.", "Energies are from the Fermi level, and states are counted down to −12 eV, or −17 for Sc 3d and Al 3p. A shell may have gaps between its marks, so its centre is a mean and needn't be a level. Weight in a distant band can pull a mark far out, and the centre too.", "Densities of states are of both spins, and are converged to about 5%, except beside narrow peaks and in dips. Those at the Fermi level are averaged over about 0.1 eV, so beside a steep edge they take in its tail.", "The rest of the states lies in shells that aren't named, such as most elements' outer s, or in no orbital, as between the atoms. Most metals' empty p shells aren't projected on, so their neighbours' counts and shares take in part of that weight.", "The d shell of Sc is wide enough to take in part of the neighbours' states, so its weight in the filled states and at the Fermi level can be too high."], "structure": {"cell": {"a": 4.618, "c": 22.687}, "sites": [["Sc", "6c", 0, 0, 0.1181], ["Sc", "6c", 0, 0, 0.3697], ["Ru", "3a", 0, 0, 0], ["Cu", "6c", 0, 0, 0.2438], ["Al", "3b", 0, 0, 0.5]], "relaxed_in": "r²SCAN", "starting_structure": "a calculated one from the Alexandria database"}, "values": {"filled_shells": {"Sc 3d": {"electrons_per_atom": 1.9, "centre_eV": -1.93, "lower_mark_eV": -3.9, "upper_mark_eV": -0.3}, "Ru 4d": {"electrons_per_atom": 7.6, "centre_eV": -2.09, "lower_mark_eV": -3.4, "upper_mark_eV": -1.3}, "Cu 3d": {"electrons_per_atom": 9.7, "centre_eV": -3.25, "lower_mark_eV": -3.6, "upper_mark_eV": -2.5}, "Al 3p": {"electrons_per_atom": 2.8, "centre_eV": -2.17, "lower_mark_eV": -4.7, "upper_mark_eV": -0.5}}, "states_at_the_fermi_level_per_eV_per_atom": 0.56, "mean_states_per_eV_per_atom_in_ranges_from_the_fermi_level": {"−1.5 to 0 eV": 0.58, "−0.3 to 0 eV": 0.49, "0 to 0.3 eV": 0.58, "0 to 1.5 eV": 0.57}, "shares_at_the_fermi_level_percent": {"Sc 3d": 60, "Ru 4d": 6, "Cu 3d": 6, "Al 3p": 5, "the rest": 23}, "states_at_the_fermi_level_per_eV_per_atom_of_its_element": {"Sc 3d": 0.68, "Ru 4d": 0.25, "Cu 3d": 0.13, "Al 3p": 0.24}}, "ground_state": {"method": "r²SCAN", "program": "our DFT code", "energy_above_hull_meV_per_atom": 17, "magnetic_order": "none"}, "notes_on_the_results": {"notes": ["Within 1.5 eV of the Fermi level the density of states, per eV and atom and averaged over about 0.1 eV, is highest (1.14) at the upper end of that range. Within 1.5 eV of the Fermi level it is lowest (0.25) at +1.10 eV."]}, "run_times": {"this_property": ["Our DFT code, r²SCAN single point with density of states (8 atoms, 9×9×9 k-mesh, 17×17×17 k-mesh for the density of states): 23 s on 16 vCPUs (AMD EPYC)."]}}